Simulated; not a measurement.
{"formula": "C8H8N4O2S", "space_group": "Cc", "property": "band gap", "method": {"name": "HSE06, without phonons or spin–orbit coupling, but for the values that name the coupling", "program": "dft", "known_error": "In our tests on crystals of molecules or rare-gas atoms, HSE06's gap was 2 to 4.6 eV narrower than our G₀W₀'s and 3.8 narrower than one measured band gap, though 0.3 above one edge of absorption."}, "notes": ["HSE06's band edges were sought on its k-mesh, at points where the ground state's bands lie at or near their edges, and where its own levels pointed to a narrower gap. So a place that symmetry doesn't fix is usually taken from those bands, and is only rough.", "Coordinates of k are in the reciprocal axes of the conventional cell."], "values": {"band_gap_eV": 4.75, "gap_type": "indirect", "valence_top_at": "zone-boundary point k = (0.5, 0.5, −0.5)", "conduction_bottom_at": "near k = (1, 0.35, 0)", "least_direct_gap_eV": 4.8, "least_direct_gap_at": "near k = (0.22, 0.52, −0.13)", "band_gap_with_spin_orbit_eV": 4.75}, "structure": {"cell": {"a": 22.81, "b": 4.97, "c": 8.725, "beta": 111.26}, "sites": [["C", "4a", 0, 0.0343, 0], ["C", "4a", 0.0067, 0.4228, 0.176], ["C", "4a", 0.061, 0.0835, 1.0081], ["C", "4a", 0.0679, 0.4667, 0.1843], ["C", "4a", 0.0948, 0.299, 0.0999], ["C", "4a", 0.2819, 0.2059, 0.4208], ["C", "4a", 0.3424, 0.2138, 0.3954], ["C", "4a", 0.4735, 0.294, 0.5833], ["H", "4a", 0.0826, 0.0491, 0.4451], ["H", "4a", 0.0948, 0.3685, 0.7576], ["H", "4a", 0.1422, 0.3368, 0.105], ["H", "4a", 0.2613, 0.2199, 0.942], ["H", "4a", 0.3414, 0.3409, 0.2926], ["H", "4a", 0.3595, 0.0136, 0.3833], ["H", "4a", 0.4735, 0.3636, 0.9333], ["H", "4a", 0.485, 0.0517, 0.2403], ["O", "4a", 0.3889, 0.2279, 0.7171], ["O", "4a", 0.3875, 0.3469, 0.0672], ["N", "4a", 0.2034, 0.0632, 0.4844], ["N", "4a", 0.2024, 0.3229, 0.481], ["N", "4a", 0.2504, 0.4186, 0.4412], ["N", "4a", 0.2531, 0.0137, 0.9477], ["S", "4a", 0.3977, 0.3653, 0.5807]], "relaxed_in": "r²SCAN+rVV10", "starting_structure": "a measured one from the Crystallography Open Database"}, "ground_state": {"method": "r²SCAN+rVV10", "program": "dft", "energy_above_hull_meV_per_atom": 304, "band_gap_eV": 4.01, "magnetic_order": "none"}, "notes_on_the_results": {"notes": ["Spin–orbit coupling doesn't change the gap in r²SCAN on this structure, and so is taken not to change HSE06's.", "The remaining notes are on the crystal's structure and ground state.", "Its volume ends 9% smaller than in the measured structure from which it began. The calculation leaves out thermal and zero-point expansion."]}, "run_times": {"this_property": ["HSE06 single point with band energies (46 atoms, 15 k-points, bands at 7 k-points): 34 s on 16 vCPUs (AMD EPYC).", "r²SCAN single point, 2 runs (46 atoms): 9 s (24 k-points) and 17 s (96 k-points) on 16 vCPUs (AMD EPYC).", "r²SCAN single point with band energies, 3 runs (46 atoms, 24 k-points): from 12 s (bands at 15 k-points) to 29 s (bands at 75 k-points) on 16 vCPUs (AMD EPYC), summing to 62 s.", "r²SCAN+SOC single point with band energies (46 atoms, 24 k-points, with a search for the band edges over many further k-points): 76 s on 16 vCPUs (AMD EPYC).", "Together these used 53 vCPU-minutes.", "Of these, the runs added for a study of the band edges with spin–orbit coupling (methods run: r²SCAN, r²SCAN+SOC) used 44 vCPU-minutes.", "A calculation may also rest on runs that weren't added for it."]}}